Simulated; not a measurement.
{"property": "how strain changes a hop's barrier", "host": "bixbyite Y2O3", "formula": "Y2O3", "defect": "an interstitial K", "symbol": "K_i", "method": "Plane-wave PAW DFT, in a supercell of 160 sites with one k-point away from Γ, Gaussian smearing of 0.01 eV and no symmetry, at 0 K and without vibrations, dispersion or spin–orbit coupling. The starts are the lowest form and the highest saddle of the lowest path for long-range travel that a search with elastic bands had found in r²SCAN, without strain and with an older build. r²SCAN relaxed the atoms to 0.005 eV/Å without strain, and to 0.01 at each strain of the series. The saddle, to twice those forces, came from a minimum-mode search that tested its curvature and order once but not its ends, and was mostly followed by relaxations across that mode and our own Newton steps along it. HSE06 and PBEsol each moved the atoms again, without strain. Each method has its own lattice and elastic constants, and its cutoff's middle is 570 eV in r²SCAN, 510 eV in HSE06 and 510 eV in PBEsol. Each relaxed cell was searched for lower electronic states. A strained one starts from the unstrained structure and magnetic order, so another form may come lower under strain. Dipoles come from the stress less the perfect supercell's, averaged over the defect's own symmetry. Charged formation energies have Kumagai and Oba's correction, with r²SCAN's static permittivity and its slope in the strain. Their dipoles take the band edge's own slope, in place of the program's estimated offset. A barrier is a plain difference of energies.", "known_error": "This kind missed its check against measurements. The main methods missed five measured migration volumes, all small, by 93% of their mean size on average. Only one was in a host with a gap, germanium, where r²SCAN has the right sign but over twice the size. No saddle's anisotropy was checked. A migration volume can depend on the supercell's size, mostly in oxides and Ge. In r²SCAN a larger supercell changed 13 of 77 migration volumes by over 10% and 0.5 Å³, with a median of 19% among those. Ten of them were among the 32 in oxides, and two among the five in Ge.", "definitions": "Strain and stress are positive in tension. The conventional cell's a lies along x and its b in the plane of x and y, and tensors are listed as xx, yy, zz, yz, xz and xy. The elastic dipole is minus the formation energy's slope in the strain, with the atoms' chemical potentials fixed. The relaxation volume is that energy's slope in the pressure, where 1 Å³ is 6.24 meV/GPa. It's the crystal's change of volume at a fixed number of sites. An atom's listed neighbours are only its nearest, and may leave out bonds that are over about a tenth longer. A charged defect's values depend on where its electrons go, and have the Fermi level tied to the valence band's top unless they name the conduction band. Where a strain splits either edge, dipoles and slopes take its mean. The barrier is the saddle's energy over the lowest form's, which needn't lie beside it, and leaves out the defect's formation. The migration dipole is the saddle's less the mean over the lowest form's orientations, and a positive migration volume means that pressure raises the barrier. Under biaxial strain the crystal is a film on the named plane with a free face, and under uniaxial stress a bar along the named direction with free sides, both by linear elasticity. Slopes are for the printed orientation under each equivalent plane or direction. The series takes at each sign the one that lowers the energy most, as if the defect could turn, and does so for the form and the saddle separately, so it gives the easiest copy of this hop, which needn't be enough for long-range travel. The barrier's slopes hold only while a strain splits the lowest form's orientations by less than kT.", "notes": ["This charge needn't be the stable one at a given Fermi level."], "host_crystal": {"space_group": "Ia-3", "a_b_c_Å": {"r²SCAN": [10.609, 10.609, 10.609], "HSE06": [10.587, 10.587, 10.587], "PBEsol": [10.544, 10.544, 10.544]}, "volume_per_atom_Å3": {"r²SCAN": 14.93, "HSE06": 14.83, "PBEsol": 14.65}, "bulk_modulus_GPa": {"r²SCAN": 149, "HSE06": 149, "PBEsol": 149}, "elastic_constants_in_r²SCAN_GPa": {"C11": 223, "C12": 112, "C44": 75}, "band_gap_eV": {"r²SCAN": 4.67, "HSE06": 5.69, "PBEsol": 4.12}, "gap_under_pressure_meV_per_GPa": {"r²SCAN": 27.2, "HSE06": 28.9, "PBEsol": 25.6}}, "lowest_form": {"charge": 1, "net_spin_μB": 0, "structure_in_r²SCAN": {"point_group_within_0.1_Å": "3", "in_words": "One K lies between the sites, with 6 O at 2.46 to 2.48 Å and 4 Y at 2.69 to 2.74 Å. The host's other largest moves are Y by 0.33 Å.", "nearest_atoms_Å": ["K 0.00 0.00 0.00", "O -0.01 0.09 2.46", "O -2.46 -0.01 -0.09", "O 0.09 -2.46 0.01", "O 0.00 2.45 0.38", "O -0.38 0.00 -2.45", "O 2.45 -0.38 0.00", "Y 1.38 -1.53 -1.73", "Y -1.53 1.73 -1.38", "Y 1.73 1.38 1.53", "Y -1.58 -1.58 1.58"]}, "Bader_charges_and_volumes_in_r²SCAN": "K +0.73 e and 13.1 Å³; the perfect host's O -1.47 e and 16.2 Å³; the perfect host's Y +2.21 e and 12.9 Å³", "elastic_dipole_eV": {"r²SCAN": [12.8, 12.8, 12.8, 0.3, 0.3, -0.3], "HSE06": [13.0, 13.0, 13.0, 0.3, 0.3, -0.3], "PBEsol": [12.5, 12.5, 12.5, 0.2, 0.2, -0.2]}, "relaxation_volume_Å3": {"r²SCAN": 13.8, "HSE06": 13.9, "PBEsol": 13.4}, "relaxation_volume_with_the_Fermi_level_at_the_conduction_band_Å3": {"r²SCAN": 18.1, "HSE06": 18.6, "PBEsol": 17.5}}, "saddle": {"charge": 1, "net_spin_μB": 0, "structure_in_r²SCAN": {"point_group_within_0.1_Å": "1", "in_words": "One K lies between the sites, with 3 O at 2.22 to 2.30 Å, 4 Y at 2.69 to 2.93 Å, 3 O at 2.69 to 2.92 Å and 1 Y at 3.11 Å. The host's other largest moves are O by 0.54 Å, Y by 0.50 Å and O by 0.30 Å.", "nearest_atoms_Å": ["K 0.00 0.00 0.00", "O 0.43 -1.73 -1.32", "O -1.77 0.72 -1.16", "O 0.93 1.37 1.60", "Y 2.58 -0.35 0.65", "O 1.15 -1.64 1.81", "Y -0.86 2.56 0.45", "O -1.70 -1.74 1.37", "Y -0.45 -0.26 2.80", "O -2.00 1.10 1.82", "Y -0.55 -0.39 -2.85", "Y -0.15 -3.09 0.34"]}, "Bader_charges_and_volumes_in_r²SCAN": "K +0.69 e and 13.7 Å³", "elastic_dipole_eV": {"r²SCAN": [14.0, 18.8, 19.9, 3.6, 6.3, -1.1], "HSE06": [14.3, 19.0, 20.2, 3.9, 6.3, -1.2], "PBEsol": [13.7, 18.5, 19.3, 3.2, 6.2, -0.9]}, "relaxation_volume_Å3": {"r²SCAN": 18.9, "HSE06": 19.2, "PBEsol": 18.5}, "relaxation_volume_with_the_Fermi_level_at_the_conduction_band_Å3": {"r²SCAN": 23.3, "HSE06": 23.8, "PBEsol": 22.6}}, "hop": {"largest_moves_between_its_ends": "K by (-1.3, -1.4, 1.3) Å", "barrier_eV": {"r²SCAN": 1.59, "HSE06": 1.55, "PBEsol": 1.52}, "migration_dipole_eV": {"r²SCAN": [1.3, 6.0, 7.1, 3.6, 6.3, -1.1], "HSE06": [1.4, 6.0, 7.2, 3.9, 6.3, -1.2], "PBEsol": [1.3, 6.0, 6.9, 3.2, 6.2, -0.9]}, "migration_volume_Å3": {"r²SCAN": 5.2, "HSE06": 5.2, "PBEsol": 5.1}, "slopes_of_the_barrier": {"meV_per_%_of_biaxial_strain": {"(0 0 1)": {"r²SCAN": -1, "HSE06": -3, "PBEsol": -3}, "(0 1 0)": {"r²SCAN": -23, "HSE06": -27, "PBEsol": -20}, "(1 0 0)": {"r²SCAN": -119, "HSE06": -119, "PBEsol": -116}}, "meV_per_%_of_strain_under_uniaxial_stress": {"[1 1 0]": {"r²SCAN": 12, "HSE06": 13, "PBEsol": 10}, "[1 -1 0]": {"r²SCAN": -13, "HSE06": -16, "PBEsol": -12}, "[1 0 -1]": {"r²SCAN": 66, "HSE06": 65, "PBEsol": 67}, "[1 0 1]": {"r²SCAN": -85, "HSE06": -86, "PBEsol": -82}, "[0 1 -1]": {"r²SCAN": -4, "HSE06": -1, "PBEsol": -9}, "[0 1 1]": {"r²SCAN": -91, "HSE06": -94, "PBEsol": -85}}}, "classical_rates_with_an_assumed_prefactor_of_1e13_per_s": {"at_400_°C": {"log10_of_hops_per_s": {"r²SCAN": 1.1, "HSE06": 1.4, "PBEsol": 1.6}, "factor_at_1_GPa_of_pressure": {"r²SCAN": 0.57, "HSE06": 0.57, "PBEsol": 0.58}, "range_of_the_methods_in_decades": 0.5}}}, "agreement_of_the_methods": "Each of the defect's volumes and slopes has 3 methods. Of the 13 that aren't close to zero, they agree on every sign, and their range is a median 5% of the largest size.", "series_in_r²SCAN": {"hydrostatic_pressure": {"volume_change_%": [-1.5, 0.0, 1.5], "pressure_GPa": [2.31, 0.0, -2.16], "lowest_form": {"mean_distance_from_K_to_its_6_nearest_O_Å": [2.456, 2.471, 2.486]}, "saddle": {"mean_distance_from_K_to_its_3_nearest_O_Å": [2.245, 2.254, 2.264]}, "barrier_eV": [1.66, 1.589, 1.517]}, "biaxial_strain_on_(0 0 1)_unless_another_is_named": {"strain_%": [-2.0, -1.0, 0.0, 1.0, 2.0], "stress_GPa": [-4.7, -2.29, 0.0, 2.16, 4.2], "volume_change_per_unit_strain": 0.99, "lowest_form": {"mean_distance_from_K_to_its_6_nearest_O_Å": [2.452, 2.461, 2.471, 2.481, 2.492]}, "saddle": {"plane": ["(0 0 1)", "(0 0 1)", null, "(1 0 0)", "(1 0 0)"], "mean_distance_from_K_to_its_3_nearest_O_Å": [2.25, 2.252, 2.254, 2.272, 2.289]}, "barrier_eV": [1.555, 1.581, 1.589, 1.456, 1.302]}, "uniaxial_stress_along_[1 1 0]_unless_another_is_named": {"strain_%": [-1.0, 0.0, 1.0], "stress_GPa": [-1.81, 0.0, 1.76], "volume_change_per_unit_strain": 0.4, "lowest_form": {"direction": ["[1 1 0]", null, "[1 -1 0]"], "mean_distance_from_K_to_its_6_nearest_O_Å": [2.469, 2.471, 2.476]}, "saddle": {"direction": ["[1 0 -1]", null, "[0 1 1]"], "mean_distance_from_K_to_its_3_nearest_O_Å": [2.261, 2.254, 2.259]}, "barrier_eV": [1.52, 1.589, 1.501]}}, "run_times": ["r²SCAN relaxation and search for lower states of the perfect supercell, in the DFT code (160 atoms): 117 s on 16 vCPUs (AMD EPYC).", "r²SCAN relaxation and search for lower states, in the DFT code (161 atoms): 245 s on 16 vCPUs (AMD EPYC 9755).", "r²SCAN relaxations and searches for lower states under strain of the perfect supercell, in the DFT code, 7 runs (160 atoms): 215 to 550 s each on 16 vCPUs (AMD EPYC).", "r²SCAN relaxations and searches for lower states under strain, in the DFT code (161 atoms): 1,900 s on 16 vCPUs (Intel Xeon 6975P-C).", "r²SCAN saddle search and search for lower states, in the DFT code (161 atoms): 651 s on 16 vCPUs (Intel Xeon 6975P-C).", "r²SCAN saddle searches and searches for lower states under strain, in the DFT code (161 atoms): 2,085 s on 16 vCPUs (Intel Xeon 6975P-C).", "HSE06 relaxation and search for lower states of the perfect supercell, in the DFT code (160 atoms): 39 s on one H200.", "HSE06 relaxation and search for lower states, in the DFT code (161 atoms): 54 s on one H100.", "HSE06 saddle search and search for lower states, in the DFT code (161 atoms): 39 s on one H100.", "PBEsol relaxation and search for lower states of the perfect supercell, in the DFT code (160 atoms): 136 s on 8 vCPUs (AMD EPYC).", "PBEsol relaxation and search for lower states, in the DFT code (161 atoms): 166 s on 8 vCPUs (AMD EPYC 9755).", "PBEsol saddle search and search for lower states, in the DFT code (161 atoms): 226 s on 8 vCPUs (AMD EPYC 9755)."]}